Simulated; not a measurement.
{"formula": "Rb2NaCdF6", "space_group": "Fm-3m", "property": "Bader charges", "method": {"name": "r²SCAN, with Bader's analysis of the density", "program": "our DFT code", "known_error": "In our tests on over 100 crystals, our DFT code's and VASP's mean charges of an element differed by 0.01 e in the median, and by about 0.3 e at most, in perchlorates, where our DFT code's match a calculation with all the electrons."}, "notes": ["A Bader charge is not an oxidation state: in a salt it's usually smaller, and in an alloy it also counts how the atoms share the space.", "Our own script averages the atoms' charges, and gives any maximum of the density on a bond between two like atoms of a non-metal or metalloid to those atoms.", "Electrons between the atoms, as in an electride, count as an atom's unless the density has a maximum there.", "The remaining notes are on the crystal's structure and ground state.", "Without a U, r²SCAN can turn an insulating oxide or halide with moments into a metal.", "r²SCAN can give a metal moments that are too large, or that the real one lacks, and can choose the wrong order."], "caution": "The crystal's structure or ground state is in some doubt; see the notes after the results.", "values": {"mean_charges_e": {"Rb": 0.91, "Na": 0.9, "Cd": 1.63, "F": -0.72}, "mean_basin_volumes_Å3": {"Rb": 25.0, "Na": 7.5, "Cd": 12.3, "F": 15.8}}, "structure": {"cell": {"a": 8.696}, "sites": [["Rb", "8c", 0.25, 0.25, 0.25], ["Na", "4a", 0, 0, 0], ["Cd", "4b", 0.5, 0.5, 0.5], ["F", "24e", 0.2558, 0, 0]], "relaxed_in": "r²SCAN", "starting_structure": "a calculated one from the Alexandria database"}, "ground_state": {"method": "r²SCAN", "program": "our DFT code", "energy_above_hull_meV_per_atom": 2, "magnetic_order": "ferromagnetic"}, "notes_on_the_results": {"notes": ["The remaining notes are on the crystal's structure and ground state.", "The Cd ions lie on a symmetry axis and, by a rough count from the net moment, may have their d level partly filled. Uniform strains that split it led to no clearly lower state, but no run started from a Jahn–Teller distortion that alternates from ion to ion. So r²SCAN could have missed a gap that needs such a distortion, or an order of the orbitals or charges."]}, "run_times": {"this_property": ["Our DFT code, r²SCAN single point with Bader charges (10 atoms, 8×8×8 k-mesh, spin-polarised): 42 s on 4 vCPUs (Intel Xeon)."]}}